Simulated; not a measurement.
{"formula": "C2H10Li2N2O8S2", "space_group": "C2/c", "property": "lattice thermal conductivity", "of": {"temperature_K": 600}, "method": {"name": "the phonons' Boltzmann equation with three-phonon, four-phonon and isotope scattering, and wave-like tunnelling between branches, on forces from r²SCAN+rVV10", "program": "The DFT code, phono3py 4.13 and FourPhonon 1.3, with our own scripts for the force constants", "known_error": "In our tests near 300 K, some in PBEsol, crystals that were too anharmonic for this method or had imaginary modes came out at 0.3 to 4 times the measured value."}, "notes": ["An element's sites are numbered in the order in which the structure lists them.", "Wavevectors q are in the reciprocal axes of the conventional cell.", "The remaining notes are on the crystal's structure and ground state.", "The gap in r²SCAN+rVV10 is typically 20 to 30% too narrow, by our tests."], "caution": "Some of these results are doubtful; see the notes after them.", "structure": {"cell": {"a": 18.25, "b": 4.819, "c": 10.123, "beta": 99.85}, "sites": [["Li", "8f", 0.2469, 0.0544, 0.1494], ["C", "8f", 0.0127, 0.4904, 0.0753], ["O", "8f", 0.0883, 0.0312, 0.7872], ["O", "8f", 0.1592, 0.0262, 0.0133], ["O", "8f", 0.1639, 0.3658, 0.3674], ["O", "8f", 0.2234, 0.0637, 0.8225], ["N", "8f", 0.0948, 0.4855, 0.6068], ["H", "8f", -0.0024, 0.2912, 0.1148], ["H", "8f", 0.0111, 0.3424, 0.8726], ["H", "8f", 0.113, 0.2926, 0.5827], ["H", "8f", 0.1134, 0.4844, 0.2083], ["H", "8f", 0.1198, 0.3655, 0.0561], ["S", "8f", 0.1574, 0.0576, 0.3705]], "relaxed_in": "r²SCAN+rVV10", "starting_structure": "a measured one from the Crystallography Open Database"}, "values": {"conductivity_W_per_m_K": null}, "ground_state": {"method": "r²SCAN+rVV10", "program": "dft", "energy_above_hull_meV_per_atom": 52, "magnetic_order": "none"}, "notes_on_the_results": {"notes": ["The conductivity isn't settled, since the calculation gives its phonons a mean width of 27.4% of their frequencies, counting none as over 100%, which is too wide for the method, whose limit is 8%. That width may be the method's error, since the crystal has stiff bonds, with phonons up to 3293 cm⁻¹, and where such bonds swing, as in a molecular ion, this method can overstate four-phonon scattering. Without four-phonon scattering, whose calculated rates are unsure once they are so high, the mean width would be 3.4%. The fitted force constants give no imaginary phonon.", "Much of the heat would pass by tunnelling between modes, which this method overestimates in a crystal of weakly bound layers, chains or molecules. The solution itself came to 2.04 W/(m K), as a mean over directions. That and the figures below may be far off, and count as no values. In our tests, crystals that were too anharmonic mostly came out at 0.4 to 0.9 times their measured conductivities, but CuI at 4 times. The force constants were fitted to the forces in 70 randomly displaced supercells, with Born charges found by perturbation theory with r²SCAN.", "By direction, the solution came to 1.50 W/(m K) along a, 2.73 along b and 1.94 along c, and its principal values are 1.43, 1.97 and 2.73. The lowest lies 12° from the normal to b and c. The lowest isn't settled, since much of it is tunnelling between modes, which this method overestimates across weakly bound layers or chains.", "The heat capacity is 3.22 MJ/(m³ K). In displacements as large as classical thermal motion's, the cubic forces are 20% of the harmonic ones. The strongest bonds set that figure, which says little of a loosely held atom. Over all the modes, most of which carry little heat, the phonons' widths are on average 27.4% of their frequencies, and would be 3.4% without four-phonon scattering. Four-phonon collisions make 51% of the scattering of those that carry the heat.", "Half of the heat is carried by phonons below 55 cm⁻¹, and nine tenths below 121, in a spectrum that reaches 3293 and whose widest gap runs from 1675 to 3036. Half is carried by free paths of over 3.8 nm, in modes that hold 0.48% of the heat capacity. Half is carried by phonons that are faster than 2.8 km/s, and half by those that live longer than 1.1 ps. These medians follow whichever modes still carry the heat, so more scattering can raise them.", "By frequency, in steps of 50 cm⁻¹ from zero, the shares of the heat are 46, 41, 4, 1, 1, 0, 0, 1, 0 and 1%, with 4% above 500. By branch, counted from the lowest at each wavevector, the first 6 carry 28, 27, 24, 3, 2 and 2%, and the other 150 together 14%.", "These are the 8 modes with the largest shares of the heat on this mesh of 90 wavevectors, each with its number of equivalent wavevectors, its frequency, speed and lifetime, and their joint share: branch 3 at q = (1/3, 0, 0), ×2, 31 cm⁻¹, 5.0 km/s, 6.5 ps, 8.1%; branch 2 at q = (1/3, 0, 0), ×2, 19 cm⁻¹, 3.0 km/s, 9.4 ps, 4.2%; branch 1 at q = (0, 0, 1/3), ×2, 35 cm⁻¹, 3.2 km/s, 3.1 ps, 3.7%; branch 2 at q = (1/3, 1/5, 0), ×4, 49 cm⁻¹, 3.1 km/s, 1.3 ps, 3.1%; branch 2 at q = (0, 0, 1/3), ×2, 38 cm⁻¹, 3.2 km/s, 2.5 ps, 3.0%; branch 3 at q = (0, 0, 1/3), ×2, 62 cm⁻¹, 4.9 km/s, 1.0 ps, 2.9%; branch 3 at q = (0, 1/5, 0), ×2, 74 cm⁻¹, 4.7 km/s, 0.87 ps, 2.9%; branch 1 at q = (1/3, 0, −1/3), ×2, 34 cm⁻¹, 2.9 km/s, 2.9 ps, 2.8%. The modes nearest Γ also stand for the longer waves that the mesh misses, so their shares, and those of the lowest frequencies, depend on the mesh. The four-phonon rates are sampled at random, so the lifetime and share of a mode that is scattered mostly that way can be far off.", "It would be 30% higher without four-phonon scattering, the same with one isotope of each element, and the same by relaxation times. Tunnelling between modes gives 83% of it, or 1.7 W/(m K), which is left out of the shares of the heat above. Our own correction for the longest sound waves, which phono3py's mesh samples poorly, gives 2% of the conductivity. In grains of 100 nm, whose walls scatter every phonon, it is 2.02 W/(m K), or 99% as much. That includes 1.7 W/(m K) of tunnelling, which was calculated again with the walls' scattering added to the modes' widths. Of the heat in those grains, tunnelling aside, half is carried below 56 cm⁻¹ and nine tenths below 135, and the lowest three branches carry 78%. Tunnelling isn't calculated again for the mean values without four-phonon scattering and with one isotope of each element, but is held at 1.7 W/(m K).", "By the fitted force constants, the lowest optical mode at Γ is 78 cm⁻¹, with 68% of its kinetic energy on O (35% on O4 and 11% on O3) and 26% on S; and the lowest mode of the waves that double the cell, at the zone-boundary point q = (1, 0, 0), is 38 cm⁻¹, moving the atoms mostly along b, with 54% of its kinetic energy on O (15% on O2 and 15% on O4) and 27% on S. Under 40 cm⁻¹ the fit can be off by tens of cm⁻¹, and can hide a weak instability. A mode can be low because its atoms are heavy, so these shares needn't show which atom is held most loosely.", "At 600 K its phonons are strongly damped. Heat then also shifts their frequencies, which is left out, and can change the value by a third or more. The widths and the four-phonon share may be too high, and the conductivity too low, since the crystal has stiff bonds, with phonons up to 3293 cm⁻¹, and where such bonds swing, as in a molecular ion, this method can overstate four-phonon scattering. Hydrogen's zero-point motion is large, and its effect on the force constants is left out. In our test, r²SCAN gave LiH 1.5 times its measured conductivity, and NaH 3 times a pressed pellet's.", "A separate calculation of its harmonic spectrum, by frozen waves, found no imaginary mode at its own wavevectors."]}, "run_times": {"this_property": ["Drawing of randomly displaced supercells: 11 s on 4 vCPUs (Intel Xeon).", "r²SCAN+rVV10 single point, 74 runs: from 6 s (260 atoms, 1 k-point) to 75 s (260 atoms, 4 k-points) on 16 vCPUs, summing to 23 min.", "r²SCAN DFPT permittivity and Born charges with their ground state (52 atoms, 25 k-points, further k-points of its own for the field's response): 41 s on 16 vCPUs (Intel Xeon).", "phono3py and FourPhonon, phonon Boltzmann transport with three-phonon scattering and randomly sampled four-phonon processes, after a fit of force constants to given forces (52 atoms, 90 three-phonon q-points): 36 min on 16 vCPUs (AMD EPYC).", "Together these used 16 vCPU-hours."]}}